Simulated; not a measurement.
{"formula": "Ge2OF4", "space_group": "Cc", "property": "Seebeck coefficient against doping and temperature", "of": {"carriers": "holes"}, "method": {"name": "Boltzmann equation at a constant relaxation time, on HSE06's bands with spin–orbit coupling, as our own script fitted them to its levels and r²SCAN's", "program": "The DFT code and BoltzTraP2 26.3.1", "known_error": "In our only tests with gaps over 1 eV in r²SCAN, on three oxides and TiCoSb, whose gaps reach 2.2 eV, it fell short of all 14 measured coefficients, typically by a third. Our checks add no k-points between the lines that a note describes, so a value can occasionally be off by several times what they show, above all where many bands cross near an edge, as in a supercell."}, "notes": ["Each mass is that of one parabolic band with as many holes and the same conductivity or Seebeck coefficient.", "While one sign of carrier conducts, the coefficient depends on how the relaxation time changes with energy, and not on its length. The second set of values has scattering in proportion to the density of states, which in doped crystals missed measurements by more, nearly always falling short, and sometimes had the wrong sign.", "Doping only moves the Fermi level in the static crystal's bands, which is crude at 10²¹ per cm³. Phonon drag and polarons are left out, and whether the crystal can be so doped or so heated isn't calculated.", "The remaining notes are on the crystal's structure and ground state.", "The gap of a halide in r²SCAN+rVV10 is typically 25 to 35% too narrow, by our tests."], "caution": "Some of these results are doubtful; see the notes after them.", "values": {"net_doping_per_cm3": [1e+18, 1e+19, 1e+20, 1e+21], "seebeck_coefficient_microvolt_per_K": {"300 K": [689, 491, 293, 109], "600 K": [765, 567, 369, 178], "900 K": [807, 608, 410, 215]}, "seebeck_coefficient_with_scattering_by_density_of_states_microvolt_per_K": {"300 K": [668, 469, 270, 72], "600 K": [742, 543, 346, 160], "900 K": [806, 608, 410, 224]}, "seebeck_coefficient_by_axis_microvolt_per_K": {"best conducting": {"300 K": [696, 497, 300, 119], "600 K": [778, 579, 382, 191], "900 K": [816, 618, 419, 223]}, "second": {"300 K": [680, 482, 283, 90], "600 K": [742, 544, 345, 150], "900 K": [787, 589, 391, 197]}, "third": {"300 K": [661, 463, 264, 81], "600 K": [736, 538, 340, null], "900 K": [null, null, null, null]}}, "conductivity_over_relaxation_time_1e18_per_ohm_m_s": {"300 K": [0.0048, 0.048, 0.47, 4.1], "600 K": [0.0037, 0.037, 0.37, 3.3], "900 K": [0.0031, 0.031, 0.31, 2.9]}, "conductivity_over_relaxation_time_by_axis_1e18_per_ohm_m_s": {"best conducting": {"300 K": [0.0087, 0.087, 0.87, 7.8], "600 K": [0.0073, 0.073, 0.73, 6.8], "900 K": [0.0064, 0.064, 0.64, 6.2]}, "second": {"300 K": [0.0054, 0.054, 0.53, 4.3], "600 K": [0.0037, 0.037, 0.36, 3.0], "900 K": [0.0028, 0.027, 0.27, 2.4]}, "third": {"300 K": [0.00024, 0.0024, 0.023, 0.16], "600 K": [0.00015, 0.0015, 0.015, null], "900 K": [null, null, null, null]}}, "fermi_level_below_the_valence_band_top_eV": {"300 K": [-0.16, -0.1, -0.03, 0.05], "600 K": [-0.36, -0.24, -0.12, 0.02], "900 K": [-0.58, -0.4, -0.22, -0.03]}, "conductivity_mass_in_electron_masses": {"300 K": [5.9, 5.9, 5.9, 6.9], "600 K": [7.6, 7.6, 7.7, 8.5], "900 K": [9.1, 9.1, 9.2, 9.8]}, "seebeck_mass_in_electron_masses": {"300 K": [4.6, 4.5, 4.5, 4.0], "600 K": [4.1, 4.1, 4.1, 4.0], "900 K": [3.8, 3.8, 3.8, 3.7]}, "highest_power_factor_over_relaxation_time_1e10_W_per_m_K2_s": {"300 K": 5.6, "600 K": 11, "900 K": 13}, "doping_at_that_power_factor_per_cm3": {"300 K": 4e+20, "600 K": 1e+21, "900 K": 1e+21}, "seebeck_coefficient_at_that_power_factor_microvolt_per_K": {"300 K": 173, "600 K": 178, "900 K": 215}, "gap_of_these_bands_eV": 5.15}, "structure": {"cell": {"a": 5.458, "b": 18.703, "c": 5.25, "beta": 121.46}, "sites": [["Ge", "4a", 0, 0.0539, 0], ["Ge", "4a", 0.0361, 0.335, 0.6985], ["O", "4a", 0.249, 0.1264, 0.1844], ["F", "4a", 0.0463, 0.3283, 0.3803], ["F", "4a", 0.1176, 0.253, 0.8659], ["F", "4a", 0.2304, 0.0105, 0.8584], ["F", "4a", 0.3431, 0.3844, 0.9287]], "relaxed_in": "r²SCAN+rVV10", "starting_structure": "a calculated one from the Alexandria database"}, "ground_state": {"method": "r²SCAN+rVV10", "program": "dft", "energy_above_hull_meV_per_atom": 121, "magnetic_order": "none"}, "notes_on_the_results": {"notes": ["The holes are so heavy that they may hop rather than move in bands, which the calculation assumes.", "The bands are r²SCAN's, corrected by a fit to HSE06's own levels at 52 k-points. Near the edges the fit misses a point that is left out of it by about 3 meV, on average.", "The bands have a gap of 5.15 eV, against a gap of 4.34 eV in r²SCAN with spin–orbit coupling.", "Within 0.3 eV of their top, the valence bands have maxima at the zone-boundary point k = (0.5, 0.5, 0) (one valley) and at a point near k = (0.33, 0, −0.63) (2 valleys, in one spin–orbit branch, 0.27 eV lower). Here k is in the reciprocal axes of the conventional cell. Valleys with a barrier of under 15 meV between them count as one. Where the coupling parts the spins, a valley that is named for a point may lie beside it. Where two bands cross, the interpolation can make the crossing look like a valley.", "The sums count the calculated bands' states within 1.2 eV of the band edges, with BoltzTraP2's limit on the Fermi function's argument (fd._FD_XMAX) set to 60. For the second set, our script finds the mean squared velocity at each energy in bins of 0.005 meV, on up to eight randomly shifted k-meshes.", "BoltzTraP2 interpolated the bands from 574 k-points that symmetry leaves distinct, and misses further points near the edges by about 1 meV. The crystal's lattice planes lie up to 9.4 Å apart, so each k-point near a band edge was put on a line of 12 across the zone, at right angles to those planes. As a check, the sums were repeated with lines of half as many, and with a Fourier series that is smoother from one line to the next, each time with other random shifts. That changes the given tables of Seebeck coefficients and conductivities by 2% or less, with a coefficient's size taken as at least 86 μV/K and at most 500. The values along an axis are null wherever it conducts under 2% as well as the best, since the fit's errors of a few meV can exceed the bands' own dispersion along it.", "The values without an axis are for grains of all orientations side by side. In so low a symmetry the axes are the conductivity's principal ones, which are found anew at each doping and temperature. It can conduct under 5% as well along the third as it does at best, so the coefficient there is of little use.", "The highest power factor is sought among the dopings of 10¹⁷ to 10²¹ per cm³ that give the coefficient the carriers' own sign, and leave the Fermi level within 0.5 eV of the gap. At 600 and 900 K it is still rising at one of those limits.", "The remaining notes are on the crystal's structure and ground state.", "The crystal's relaxation moved far from the starting structure."]}, "run_times": {"this_property": ["r²SCAN single point (14 atoms, 48 k-points): 12 s on 4 vCPUs (AMD EPYC).", "r²SCAN single point (14 atoms, 189 k-points): 11 s on 16 vCPUs (AMD EPYC).", "r²SCAN single point with band energies (14 atoms, 48 k-points, bands at 86 k-points): 13 s on 16 vCPUs (AMD EPYC).", "r²SCAN single point with band energies (14 atoms, 48 k-points, bands at 15 k-points): 17 s on 4 vCPUs (AMD EPYC).", "r²SCAN+SOC single point with band energies, 5 runs (14 atoms, 48 k-points): from 16 s (bands at 8 k-points) to 57 s (bands at 90 k-points) on 16 vCPUs (Intel Xeon), summing to 3.2 min.", "Gaussian-process model of a hybrid's correction to the bands, 4 runs: 2 s each on 4 vCPUs (Intel Xeon), summing to 8 s.", "HSE06+SOC single point with band energies, 3 runs (14 atoms, 15 k-points, light settings): from 3.3 min (bands at 13 k-points) to 4.0 min (bands at 18 k-points) on 16 vCPUs (Intel Xeon), summing to 11 min.", "r²SCAN+SOC single point with band energies, 4 runs (14 atoms, 48 k-points): from 73 s (bands at 92 k-points) to 3.4 min (bands at 93 k-points) on 16 vCPUs (Intel Xeon), summing to 9.3 min.", "BoltzTraP2, band interpolation and Boltzmann transport, 3 runs (14 atoms, 10 bands): from 16 s to 23 s (both of those: 574 irreducible k-points) on 4 vCPUs (AMD EPYC), summing to 57 s.", "BoltzTraP2, band interpolation and search for valleys (14 atoms, 10 bands, 210 irreducible k-points): 3 s on 4 vCPUs (AMD EPYC).", "Together these used 6.5 vCPU-hours."]}}